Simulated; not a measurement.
{"formula": "POF", "space_group": "Pna2_1", "property": "band gap", "method": {"name": "HSE06, without phonons or spin–orbit coupling, but for the values that name the coupling", "program": "dft", "known_error": "In our tests on crystals other than halides to which it gave 4 to 6 eV, HSE06 missed 14 measured band gaps by 0.4 eV on average, nearly always too narrow, and 28 edges of absorption by as much, either way."}, "caution": "The crystal's structure or ground state is in some doubt; see the notes after the results.", "structure": {"cell": {"a": 4.985, "b": 8.974, "c": 4.238}, "sites": [["P", "4a", 0.2049, 0.0238, 0], ["O", "4a", 0.0604, 0.9326, 0.2807], ["F", "4a", 0.222, 0.1824, 0.1634]], "relaxed_in": "r²SCAN+rVV10", "starting_structure": "a calculated one from the Alexandria database"}, "values": {"band_gap_eV": 4.77, "gap_type": "direct", "valence_top_at": "Γ", "conduction_bottom_at": "Γ", "least_direct_gap_eV": 4.77, "band_gap_with_spin_orbit_eV": 4.77}, "ground_state": {"method": "r²SCAN+rVV10", "program": "dft", "energy_above_hull_meV_per_atom": 136, "band_gap_eV": 3.76, "magnetic_order": "none"}, "notes_on_the_results": {"notes": ["Spin–orbit coupling doesn't change the gap in r²SCAN on this structure, and so is taken not to change HSE06's.", "The remaining notes are on the crystal's structure and ground state.", "The crystal's relaxation moved far from the starting structure."]}, "run_times": {"this_property": ["HSE06 single point (12 atoms, 32 k-points): 10 s on 16 vCPUs (AMD EPYC).", "r²SCAN single point, 2 runs (12 atoms): 7 s (48 k-points) and 11 s (210 k-points) on 4 vCPUs (AMD EPYC).", "r²SCAN single point with band energies, 2 runs (12 atoms, 48 k-points): 5 s (bands at 4 k-points) and 17 s (bands at 86 k-points) on 4 vCPUs.", "r²SCAN+SOC single point with band energies (12 atoms, 48 k-points, with a search for the band edges over many further k-points): 21 s on 16 vCPUs (AMD EPYC).", "Together these used 11 vCPU-minutes.", "Of these, the runs added for a study of the band edges with spin–orbit coupling (methods run: r²SCAN, r²SCAN+SOC) used 8.3 vCPU-minutes.", "A calculation may also rest on runs that weren't added for it."]}}